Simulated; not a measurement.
{"formula": "C12H8N2O4Zn", "space_group": "Fdd2", "property": "electric field gradients and quadrupole couplings", "method": {"name": "r²SCAN+rVV10", "program": "dft", "known_error": "In our tests on 74 crystals, 83 quadrupole couplings of various elements lay typically 10% from the measured ones, and within 25% four times in five, though small ones can be far off."}, "notes": ["The gradients are for atoms at rest. Vzz is the tensor's principal value of largest size. A coupling is the size of eQVzz/h, for the isotope's tabulated quadrupole moment Q (Stone, IAEA, INDC(NDS)-0833, 2021). A site's number counts its element's sites in the structure's order.", "Our tests had no ²H, and no ¹⁴N in a molecule. Where water or a CH₃, NH₃ or NH₄ group turns, a measured coupling is an average, and can be far smaller.", "The remaining notes are on the crystal's structure and ground state.", "The gap in r²SCAN+rVV10 is typically 20 to 30% too narrow, by our tests."], "caution": "Some of these results are doubtful; see the notes after them.", "structure": {"cell": {"a": 12.636, "b": 19.522, "c": 8.938}, "sites": [["N", "16b", 0.0919, 0.0616, 0], ["H", "16b", -0.0005, 0.1475, 0.0349], ["H", "16b", 0.0269, 0.0759, 0.5079], ["H", "16b", 0.0545, 0.2319, 0.209], ["H", "16b", 0.1166, 0.2245, 0.8846], ["Zn", "8a", 0, 0, 0.1356], ["C", "16b", 0.0025, 0.3244, 0.1005], ["C", "16b", 0.0248, 0.3935, 0.0784], ["C", "16b", 0.071, 0.1286, 0.9816], ["C", "16b", 0.0708, 0.2856, 0.1877], ["C", "16b", 0.0938, 0.2088, 0.5366], ["C", "16b", 0.1135, 0.4209, 0.1479], ["O", "16b", 0.1058, 0.4263, 0.6858], ["O", "16b", 0.1211, 0.2667, 0.5819]], "relaxed_in": "r²SCAN+rVV10", "starting_structure": "a measured one from the Crystallography Open Database"}, "values": {"sites": {"N": {"Vzz_1e21_V_per_m2": -6.77, "asymmetry": 0.2, "Vzz_axis": "at 59° to its shortest bond (to C)", "isotope": "14N", "quadrupole_coupling_size_MHz": 3.35, "highest_NQR_line_MHz": 2.68}, "H1": {"Vzz_1e21_V_per_m2": 2.6, "asymmetry": 0.06, "isotope": "2H", "quadrupole_coupling_size_MHz": 0.179, "highest_NQR_line_MHz": 0.137}, "H2": {"Vzz_1e21_V_per_m2": 2.66, "asymmetry": 0.02, "isotope": "2H", "quadrupole_coupling_size_MHz": 0.184, "highest_NQR_line_MHz": 0.139}, "H3": {"Vzz_1e21_V_per_m2": 2.74, "asymmetry": 0.05, "isotope": "2H", "quadrupole_coupling_size_MHz": 0.189, "highest_NQR_line_MHz": 0.144}, "H4": {"Vzz_1e21_V_per_m2": 2.86, "asymmetry": 0.06, "isotope": "2H", "quadrupole_coupling_size_MHz": 0.198, "highest_NQR_line_MHz": 0.151}, "Zn": {"Vzz_1e21_V_per_m2": 4.57, "asymmetry": 0.81, "isotope": "67Zn", "quadrupole_coupling_size_MHz": 13.5, "highest_NQR_line_MHz": 3.68}, "C1": {"Vzz_1e21_V_per_m2": 2.64, "asymmetry": 0.31}, "C2": {"Vzz_1e21_V_per_m2": 4.37, "asymmetry": 0.12}, "C3": {"Vzz_1e21_V_per_m2": 3.51, "asymmetry": 0.86}, "C4": {"Vzz_1e21_V_per_m2": 3.3, "asymmetry": 0.73}, "C5": {"Vzz_1e21_V_per_m2": 3.55, "asymmetry": 0.24}, "C6": {"Vzz_1e21_V_per_m2": 3.06, "asymmetry": 0.06}, "O1": {"Vzz_1e21_V_per_m2": -9.74, "asymmetry": 0.96, "isotope": "17O", "quadrupole_coupling_size_MHz": 6.03, "highest_NQR_line_MHz": 1.61}, "O2": {"Vzz_1e21_V_per_m2": -12.2, "asymmetry": 0.41, "isotope": "17O", "quadrupole_coupling_size_MHz": 7.53, "highest_NQR_line_MHz": 2.19}}}, "ground_state": {"method": "r²SCAN+rVV10", "program": "dft", "energy_above_hull_meV_per_atom": 208, "magnetic_order": "none"}, "notes_on_the_results": {"notes": ["By Löwdin's projections, N's p orbital along the axis of Vzz holds 1.59 electrons, and the two across it 1.20 each on average. These counts move charge from anions to cations, so they compare only between sites with like neighbours, and to about 0.03 electron. In our tests such counts followed large changes of a gradient, but not always those of about 10%.", "Where the asymmetry is near 1, Vzz's sign and axis say little.", "The remaining notes are on the crystal's structure and ground state.", "Its volume ends 6% smaller than in the measured structure from which it began. The calculation leaves out thermal and zero-point expansion."]}, "run_times": {"this_property": ["r²SCAN+rVV10 single point with electric field gradients (54 atoms, 75 k-points): 45 s on 16 vCPUs (Intel Xeon).", "r²SCAN+rVV10 single point (54 atoms, 75 k-points): 39 s on 16 vCPUs (AMD EPYC).", "Together these used 22 vCPU-minutes."]}}